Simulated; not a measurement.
{"formula": "K3CrO4", "space_group": "Fmm2", "property": "Bader charges", "method": {"name": "r²SCAN+U (U = 1 eV on Cr), with Bader's analysis of the density", "program": "our DFT code", "known_error": "In our tests on over 100 crystals, our DFT code's and VASP's mean charges of an element differed by 0.01 e in the median, and by about 0.3 e at most, in perchlorates, where our DFT code's match a calculation with all the electrons."}, "notes": ["A Bader charge is not an oxidation state: in a salt it's usually smaller, and in an alloy it also counts how the atoms share the space.", "Our own script averages the atoms' charges, and gives any maximum of the density on a bond between two like atoms of a non-metal or metalloid to those atoms.", "The remaining notes are on the crystal's structure and ground state.", "r²SCAN+U can choose the wrong magnetic order, or give one to a crystal that really has none."], "caution": "The crystal's structure or ground state is in some doubt; see the notes after the results.", "values": {"mean_charges_e": {"K": 0.85, "Cr": 2.06, "O": -1.15}, "mean_basin_volumes_Å3": {"K": 19.6, "Cr": 7.8, "O": 17.9}}, "structure": {"cell": {"a": 8.024, "b": 10.095, "c": 6.81}, "sites": [["K", "4a", 0, 0, 0], ["K", "8b", 0.25, 0.25, 0.156], ["Cr", "4a", 0, 0, 0.4997], ["O", "8c", 0, 0.1479, 0.3751], ["O", "8d", 0.1714, 0, 0.6464]], "relaxed_in": "r²SCAN+U (U = 1 eV on Cr)", "starting_structure": "a calculated one from the Materials Project"}, "ground_state": {"method": "r²SCAN+U", "program": "our DFT code", "energy_above_hull_meV_per_atom": 43, "magnetic_order": "antiferromagnetic", "kind_of_order_is_decided_in_this_method": false}, "notes_on_the_results": {"notes": ["The remaining notes are on the crystal's structure and ground state.", "The crystal's relaxation began in space group I-42m with 8 atoms in the primitive cell, and didn't keep that symmetry.", "The crystal lies 43 meV per atom above another structure of this formula, one from Alexandria in space group Pnma.", "The magnetic order is undecided, since the lowest states are too close to rank with confidence.", "The pattern of the opposed spins is in doubt, since the order that was lowest in rougher runs seems to lack a change of structure by which the ground state gained. The gap depends on the order: in r²SCAN+U and on the same k-points, another state, with a net moment of 1.0 μB per formula unit, has a gap that is 0.24 eV narrower.", "In our tests on oxides of tetravalent or pentavalent Cr, so narrow a gap in r²SCAN with a U was typically a quarter of HSE06's. So it may be several times too narrow, though the only one that we could set against measurement was too wide."]}, "run_times": {"this_property": ["Our DFT code, r²SCAN+U single point with Bader charges (16 atoms, 144 k-points, spin-polarised): 28 s on 16 vCPUs (AMD EPYC)."]}}